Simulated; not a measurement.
{"formula": "Ba2PdAl2", "space_group": "R-3m", "property": "electric field gradients and quadrupole couplings", "method": {"name": "r²SCAN", "program": "our DFT code", "known_error": "In our tests on 74 crystals, none a known magnet or with a U, 83 quadrupole couplings lay typically 10% from the measured ones, but small ones can be far off, and in four salts with nearly degenerate d orbitals Fe's Mössbauer splittings were mostly 1.6 to 3 times too large."}, "notes": ["The gradients are for atoms at rest. Vzz is the tensor's principal value of largest size. A coupling is the size of eQVzz/h, for the isotope's tabulated quadrupole moment Q (Stone, IAEA, INDC(NDS)-0833, 2021).", "The gradient at Pd is what is left of large parts that cancel. In our repeats of gradients over 0.3 × 10²¹ V/m² that passed our other checks, our DFT code's and VASP's sizes differed by over a quarter at 3 of 36 sites of Pd and 12 of 55 of Pt.", "The gradients are those of the magnetic state, whose order, uneven filling of the orbitals or slight distortion can give a site a gradient or an asymmetry that the structure's symmetry forbids. Where it makes a site's atoms differ, the largest is given. An NQR line leaves out the hyperfine field of that order, which would split it."], "caution": "Some of these results are doubtful; see the notes after them.", "values": {"sites": {"Ba": {"Vzz_1e21_V_per_m2": -5.23, "asymmetry": 0.0, "isotope": "137Ba", "quadrupole_coupling_size_MHz": 29.8, "highest_NQR_line_MHz": 14.9}, "Pd": {"Vzz_1e21_V_per_m2": 2.93, "asymmetry": 0.0, "isotope": "105Pd", "quadrupole_coupling_size_MHz": 46.7, "highest_NQR_line_MHz": 14.0}, "Al": {"Vzz_1e21_V_per_m2": 2.43, "asymmetry": 0.0, "Vzz_axis": "along c", "isotope": "27Al", "quadrupole_coupling_size_MHz": 8.63, "highest_NQR_line_MHz": 2.59}}}, "structure": {"cell": {"a": 4.359, "c": 30.57}, "sites": [["Ba", "6c", 0, 0, 0.4307], ["Pd", "3a", 0, 0, 0], ["Al", "6c", 0, 0, 0.3151]], "relaxed_in": "r²SCAN", "starting_structure": "a calculated one from the Alexandria database"}, "ground_state": {"method": "r²SCAN", "program": "our DFT code", "energy_above_hull_meV_per_atom": 19, "magnetic_order": "antiferromagnetic"}, "notes_on_the_results": {"notes": ["By Löwdin's projections, Al's p orbital along the axis of Vzz holds 0.72 electrons, and the two across it 0.77 each on average. These counts move charge from anions to cations, so they compare only between sites with like neighbours, and to about 0.03 electron. In our tests an imbalance of under 0.2 electron followed the gradient poorly.", "At Ba and Pd, a coarser mesh of k-points may change the gradient by up to a quarter, or by 0.04 × 10²¹ V/m² where it is small.", "The remaining notes are on the crystal's structure and ground state.", "Only some starts reach its moments, and DFT often gives such a metal moments that the real one lacks, so this one's may not be real."]}, "run_times": {"this_property": ["Our DFT code, r²SCAN single point with electric field gradients, 2 runs (10 atoms, spin-polarised): 32 s (675 k-points) and 51 s (1,323 k-points) on 16 vCPUs (AMD EPYC).", "Our DFT code, r²SCAN single point (10 atoms, 361 k-points, spin-polarised): 28 s on 16 vCPUs (AMD EPYC).", "Together these used 30 vCPU-minutes."]}}